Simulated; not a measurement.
{"formula": "Ba3NS", "space_group": "C2/c", "property": "relaxed structure and formation energy", "method": {"name": "r²SCAN+rVV10", "program": "dft"}, "notes": ["A learned potential took the relaxation's first steps, and DFT finished it. No distortion of lower symmetry was looked for, except any that an order of spins or orbitals brings, so the crystal may be unstable against one.", "A label such as Ba1 counts that element's sites, in the structure's order.", "The formation energy is relative to bcc Ba, N₂ molecules and orthorhombic S₈.", "Our list of phases has no other structure of this formula, so none was compared.", "r²SCAN+rVV10 can choose the wrong magnetic order, or give one to a crystal that really has none."], "structure": {"cell": {"a": 14.448, "b": 12.685, "c": 7.477, "beta": 99.09}, "sites": [["Ba", "8f", 0.1344, 0.0759, 0.1316], ["Ba", "8f", 0.1406, 0.2414, 0.5991], ["Ba", "8f", 0.1447, 0.4419, 0.1719], ["N", "8f", 0.2474, 0.0815, 0.5168], ["S", "4e", 0, 0.2631, 0.25], ["S", "4e", 0, 0.9115, 0.25]], "relaxed_in": "r²SCAN+rVV10", "before_relaxation": {"source": "a calculated one from the Alexandria database", "space_group": "C2/c", "cell": {"a": 14.77, "b": 12.765, "c": 7.631, "beta": 98.4}, "sites": [["Ba", "8f", 0.1316, 0.0775, 0.1237], ["Ba", "8f", 0.1384, 0.2404, 0.5931], ["Ba", "8f", 0.1499, 0.4404, 0.1715], ["N", "8f", 0.2451, 0.081, 0.5199], ["S", "4e", 0, 0.2681, 0.25], ["S", "4e", 0, 0.912, 0.25]]}}, "values": {"formation_energy_eV_per_atom": -1.277, "energy_above_hull_meV_per_atom": 85, "cohesive_energy_eV_per_atom": 4.19, "band_gap_eV": 0.1, "gap_is_direct": false, "least_direct_gap_eV": 0.33, "density_g_per_cm3": 4.5, "volume_Å3_per_atom": 33.83, "magnetic_order": "ferrimagnetic", "kind_of_order_is_decided_in_this_method": true, "net_moment_μB_per_formula_unit": 0.0, "dimensions_of_bonding": 3, "is_polar": false, "nearest_neighbours_Å": {"Ba–N": 2.61, "Ba–S": 3.06}, "neighbours": {"Ba1": "2 N at 2.80 and 3.08 Å and 3 S (1 at 3.07, 1 at 3.19 and 1 at 3.28 Å) [BaN₂S₃ square pyramid]", "Ba2": "2 N at 2.68 and 2.98 Å and 2 S at 3.06 and 3.14 Å [BaN₂S₂, with angles of 89 to 169°]", "Ba3": "2 N at 2.61 and 2.87 Å (102° apart) and 1 S at 3.20 Å [BaN₂S, with angles of 94, 102 and 161°]", "N": "6 Ba at 2.61 to 3.08 Å", "S1": "6 Ba (2 at 3.06, 2 at 3.20 and 2 at 3.28 Å)", "S2": "6 Ba (2 at 3.07, 2 at 3.14 and 2 at 3.19 Å)"}, "shortest_distances_of_other_pairs_Å": {"Ba–Ba": 3.7}, "lowest_mixture_of_other_formulas": [{"formula": "Ba2N", "space_group": "R-3m", "share_of_atoms": 0.6, "formation_energy_eV_per_atom": -0.637, "structure_is_from": "the Materials Project"}, {"formula": "BaS", "space_group": "Fm-3m", "share_of_atoms": 0.4, "formation_energy_eV_per_atom": -2.448, "structure_is_from": "the Materials Project"}], "energy_above_that_mixture_meV_per_atom": 85}, "notes_on_the_results": {"notes": ["The hull is built from a list of measured and predicted phases of these elements, in the same method. Most of those were relaxed by a learned potential and then loosely by DFT, which in a few left the potential's cell as it was. Unlike the crystal, the competing phases and elements weren't searched for opposed orders of spins that no one atom holds, which could lower some of them.", "Through its 2 N and 3 S, Ba1 shares edges with 8 Ba, and corners with 9 Ba (Ba–N/S–Ba 89 to 176°). Through its 2 N and 2 S, Ba2 shares edges with 5 Ba, and corners with 10 Ba (Ba–N/S–Ba 88 to 176°). Through its 2 N and 1 S, Ba3 shares edges with 2 Ba, and corners with 11 Ba (Ba–N/S–Ba 88 to 174°).", "Each spin is spread over several atoms or lies between them. The spin density's absolute value adds up to 0.71 μB per formula unit, and the moments within atomic spheres, without their signs, to 0.05. The state that counts as parallel spins has a net moment of 0.50 μB per formula unit, though part of that state's own spin density is opposed, so that its absolute value adds up to 0.78.", "The band gap is indirect, from Γ to the zone-boundary point k = (1, 0, 0). Both edges of the gap belong to the spin of the negative moments. The least direct gap within one spin lies at a point near k = (0, 0.67, 0). Here k is in the reciprocal axes of the conventional cell."], "on_the_method": {"known_error": "On compounds with a large volume per atom in our tests, it missed measured formation enthalpies by 0.06 eV per atom and volumes by 1.7% on average. Its competing phases and elements may have used any of our builds. Put on one zero, their energies agreed within 0.13 meV per atom in nine of ten, but about one magnetic run in fifty ended in another state."}}, "run_times": {"relaxation_and_ground_state": ["The learned potential PET-MAD, first guess at the structure, which DFT may not use (20 atoms): 13 s on 4 vCPUs (AMD EPYC).", "r²SCAN+rVV10 single point, 14 runs (20 atoms): from 13 s (54 k-points, light settings) to 77 s (54 k-points, spin-polarised, light settings) on 16 vCPUs (Intel Xeon), summing to 8.9 min.", "r²SCAN+rVV10 relaxation, 2 runs (20 atoms, 75 k-points): 42 s (8 steps) and 64 s (spin-polarised, 5 steps) on 16 vCPUs (Intel Xeon).", "r²SCAN+rVV10 single point, 23 runs (spin-polarised): from 20 s (20 atoms, 8 k-points, light settings) to 9.9 min (20 atoms, 75 k-points) on 4 vCPUs (Intel Xeon), summing to 63 min.", "r²SCAN+rVV10 single point, 2 runs (40 atoms, 32 k-points, spin-polarised): 2.8 to 8.4 min each on 16 vCPUs (Intel Xeon).", "r²SCAN+rVV10 relaxation (20 atoms, 75 k-points, spin-polarised, 5 steps): 72 s on 16 vCPUs (Intel Xeon).", "r²SCAN+rVV10 single point with band energies (20 atoms, 75 k-points, bands at 76 k-points, spin-polarised): 2.6 min on 16 vCPUs (Intel Xeon).", "r²SCAN+rVV10 single point with band energies (20 atoms, 75 k-points, bands at 20 k-points, spin-polarised): 5.4 min on 4 vCPUs (Intel Xeon).", "Together these used 11 vCPU-hours."]}}